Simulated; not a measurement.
{"formula": "CoSb2O3Br2", "space_group": "P-1", "property": "refractive index and optical absorption", "method": {"name": "r²SCAN+U+rVV10 by independent particles, moved to HSE06's gap, without excitons, local fields, phonons or spin–orbit coupling", "program": "dft", "known_error": "We have no test on magnets, and in our tests on 54 other crystals with direct gaps over 1.2 eV, it missed the refractive index measured below the gap by 3% on average."}, "notes": ["In a magnet one shift for all transitions is crude, and those within an ion's own shell, which colour many such crystals, are missing. Local fields would lower the index and the absorption most for light polarised perpendicular to its layers. In our tests on four layered semiconductors, that index less the one within the layers was 0.2 to 0.6 too high, so a large birefringence may be half the real one, and a small one many times too small or of the wrong sign. If p, d or f levels of Sb form a band edge, spin–orbit coupling mixes them, which can brighten a weak or forbidden transition, though not one that parity forbids, and can shrink the spread between polarisations.", "Spin–orbit coupling, which is left out, narrows the band gap by an estimated 0.06 eV, and may move the onsets by as much.", "The onsets share the error of HSE06's gap. In our tests on 44 magnetic insulators of 3d metals, HSE06 missed the measured gap, mostly an edge of absorption, by 0.7 eV on average, and was usually too wide.", "The remaining notes are on the crystal's structure and ground state.", "In our tests on oxides, the gap in r²SCAN with a U missed measured ones by 0.5 eV on average, and was about as often too wide as too narrow.", "r²SCAN+U+rVV10 can choose the wrong magnetic order, or give one to a crystal that really has none."], "structure": {"cell": {"a": 5.28, "b": 8.001, "c": 7.845, "alpha": 88.71, "beta": 80.69, "gamma": 82.48}, "sites": [["Co", "2i", 0.0225, 0.288, 0.4846], ["Sb", "2i", 0.3988, 0.9735, 0.7002], ["Sb", "2i", 0.4284, 0.5273, 0.7086], ["O", "2i", 0.2653, 0.471, 0.4866], ["O", "2i", 0.2767, 0.7589, 0.6386], ["O", "2i", 0.2847, 0.0837, 0.4834], ["Br", "2i", 0.1519, 0.7809, 0.2055], ["Br", "2i", 0.2485, 0.297, 0.1309]], "relaxed_in": "r²SCAN+U+rVV10 (U = 2.3 eV on Co)", "starting_structure": "a calculated one from the Materials Project"}, "values": {"refractive_index_at_long_wavelengths": 2.18, "electronic_permittivity": 4.76, "refractive_index_at_589_nm": 2.28, "refractive_index_at_589_nm_by_polarisation": {"at 32° from c": 2.14, "at 23° from b": 2.26, "at 30° from a": 2.43}, "birefringence_at_long_wavelengths": 0.227, "birefringence_at_589_nm": 0.29, "abbe_number": 16, "onset_of_direct_absorption_at_1_per_μm_eV": 3.72, "onset_above_band_gap_eV": 0.23, "onset_of_direct_absorption_at_10_per_μm_eV": 3.95, "direct_absorption_at_589_nm_per_μm": 0, "efficiency_of_an_ideal_solar_cell_0.5_μm_thick_by_direct_absorption_percent": 0.6}, "ground_state": {"method": "r²SCAN+U+rVV10", "program": "dft", "energy_above_hull_meV_per_atom": 0, "magnetic_order": "antiferromagnetic"}, "notes_on_the_results": {"notes": ["Every transition is moved up by 0.59 eV, which makes the least direct gap 3.51 eV, as in HSE06. That is also its band gap, to within 0.02 eV.", "The transition across r²SCAN+U+rVV10's least direct gap is weak: its Kane energy 2|p|²/m is 0.01 eV, as a mean over polarisations. That is summed over the 2 transitions within about 0.03 eV of the lowest. The first transition at that point whose mean Kane energy is 1 eV or more lies 0.27 eV higher.", "Some polarisation reaches 1 per μm at 3.67 eV, and at 3.86 eV all of them do, a spread of 0.19 eV. The first polarisation lies at 32° from a and the last at 25° from c, 73° apart.", "Up to 11 eV, the mean ε₂, smoothed, has a peak of 6.7 at 5.7 eV."]}, "run_times": {"this_property": ["HSE06 single point with band energies (32 atoms, 16 k-points, bands at 7 k-points, spin-polarised): 2.2 min on 32 vCPUs (AMD EPYC).", "r²SCAN+U+rVV10 single point with independent-particle optics, 2 runs (32 atoms, 72 k-points, spin-polarised): 2.9 min (1 k-point for the optics, 78 empty bands) and 79 min (144 empty bands) on 16 vCPUs (AMD EPYC).", "Together these used 23 vCPU-hours."]}}